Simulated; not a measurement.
{"formula": "MoFeRh2", "space_group": "I4/mmm", "property": "electric field gradients and quadrupole couplings", "method": {"name": "r²SCAN", "program": "dft", "known_error": "In our tests on 74 crystals, none a known magnet or with a U, 83 quadrupole couplings lay typically 10% from the measured ones, but small ones can be far off, and in four salts with nearly degenerate d orbitals Fe's Mössbauer splittings were mostly 1.6 to 3 times too large."}, "notes": ["The gradients are for atoms at rest. Vzz is the tensor's principal value of largest size. A coupling is the size of eQVzz/h, for the isotope's tabulated quadrupole moment Q (Stone, IAEA, INDC(NDS)-0833, 2021).", "The gradients are those of the magnetic state, whose order, uneven filling of the orbitals or slight distortion can give a site a gradient or an asymmetry that the structure's symmetry forbids. Where it makes a site's atoms differ, the largest is given. An NQR line leaves out the hyperfine field of that order, which would split it.", "The remaining notes are on the crystal's structure and ground state.", "r²SCAN puts the magnetic metals Cr, Fe and Co too low in energy beside many of their compounds, so one that has been made can seem unstable, most of all where that element is among its competing phases.", "r²SCAN can give a metal moments that are too large, or that the real one lacks, and can choose the wrong order."], "caution": "Some of these results are doubtful; see the notes after them.", "values": {"sites": {"Mo": {"Vzz_1e21_V_per_m2": 1.29, "asymmetry": 0.0, "Vzz_axis": "along c", "isotope": "95Mo", "quadrupole_coupling_size_MHz": 0.687, "highest_NQR_line_MHz": 0.206}, "Fe": {"Vzz_1e21_V_per_m2": 1.73, "asymmetry": 0.0}, "Rh": {"Vzz_1e21_V_per_m2": 2.21, "asymmetry": 0.0}}}, "structure": {"cell": {"a": 3.846, "c": 7.454}, "sites": [["Mo", "2a", 0, 0, 0], ["Fe", "2b", 0, 0, 0.5], ["Rh", "4d", 0, 0.5, 0.25]], "relaxed_in": "r²SCAN", "starting_structure": "a calculated one from the Alexandria database"}, "ground_state": {"method": "r²SCAN", "program": "dft", "energy_above_hull_meV_per_atom": 62, "magnetic_order": "ferromagnetic", "kind_of_order_is_decided_in_this_method": false}, "notes_on_the_results": {"notes": ["By Löwdin's projections, Mo's d orbitals hold 5.23 electrons, and dxy + dx²−y² − (dxz + dyz)/2 − dz² is +0.15, with z along the axis of Vzz. These counts move charge from anions to cations, so they compare only between sites with like neighbours, and to about 0.03 electron. A positive imbalance makes Vzz more positive, but uneven p orbitals, which aren't counted, often outweigh it.", "At Fe and Rh, a coarser mesh of k-points may change the gradient by up to a quarter, or by 0.04 × 10²¹ V/m² where it is small.", "The remaining notes are on the crystal's structure and ground state.", "The magnetic order is undecided, since the lowest states are too close to rank with confidence."]}, "run_times": {"this_property": ["r²SCAN single point with electric field gradients, 2 runs (4 atoms, spin-polarised): 36 s (7,776 k-points) and 95 s (18,000 k-points) on 16 vCPUs (AMD EPYC).", "r²SCAN single point (4 atoms, 3,888 k-points, spin-polarised): 80 s on 4 vCPUs (AMD EPYC).", "Together these used 40 vCPU-minutes."]}}